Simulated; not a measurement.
{"formula": "Sr2AlNbO6", "space_group": "Fm-3m", "property": "the electronic and static permittivities, Born charges and optical vibrations at Γ", "method": {"name": "the dielectric response, starting from the crystal as relaxed in revPBE", "program": "our DFT code", "run_in": "revPBE", "as_run": ["Our DFT code calculated the response to a field and the vibrations at Γ by perturbation theory in revPBE, for the relaxed crystal. The k-mesh may be coarse for the vibrations. It wasn't refined further, since a small error in their forces would change the static permittivity by under 4%."], "by_quantity": ["birefringence: revPBE, of the electrons alone, at long wavelengths; in size", "refractive index: revPBE, of the electrons alone, at long wavelengths"], "in_general": "Perturbation theory gives the electronic permittivity and, except in most magnets, the Born charges. Where it can't take the ground state's functional, another stands in. Harmonic vibrations give the ions' part. Against measurements, r²SCAN's electronic permittivity was typically 5% off (HSE06's 2%), at worst 31% high or 66% low, and the top frequency 3%. Across 120 crystals, r²SCAN's static permittivity was typically 4% off below 20, and 21% above. Our DFT code gives the electrons' response and force constants. A repeat uses VASP. Our own scripts take slopes where runs give only forces or Berry phases, impose symmetry and sum rules, find the modes, and apply Gonze and Lee's formulas."}, "notes": ["Our DFT code calculated the response to a field and the vibrations at Γ by perturbation theory in revPBE, for the relaxed crystal. The k-mesh may be coarse for the vibrations. It wasn't refined further, since a small error in their forces would change the static permittivity by under 4%."], "caution": "Some of these results are doubtful; see the notes after them.", "structure": {"cell": {"a": 7.9}, "sites": [["Sr", "8c", 0.25, 0.25, 0.25], ["Al", "4a", 0, 0, 0], ["Nb", "4b", 0.5, 0.5, 0.5], ["O", "24e", 0.2464, 0, 0]], "relaxed_in": "revPBE", "starting_structure": "a calculated one from the Materials Cloud three-dimensional crystals database, as copied in the data set Massive Atomic Diversity"}, "values": {"electronic_permittivity": 4.57, "static_permittivity": 34.0, "refractive_index": 2.137, "birefringence": 0, "lowest_optical_vibration_at_Γ_in_cm⁻¹": 9, "highest_vibration_at_Γ_without_the_longitudinal_shift_in_cm⁻¹": 793, "highest_vibration_at_Γ_with_the_longitudinal_shift_in_cm⁻¹": 793}, "notes_on_the_results": {"notes": ["Electronic permittivity ε∞, with the ions held: 4.57. Well below the gap and above the vibrations, the mean gives a refractive index of 2.137.", "Born charges in e, as means over directions: Sr +2.59, Al +4.19, Nb +6.21, O −2.60 (principal values −3.96, −1.92 and −1.92).", "Static permittivity, with the ions free and the cell held: 34.0. Of the 29.4 that the ions add to the mean, 15.6 comes from the vibration at 128 cm⁻¹ (kinetic energy 53% Sr, 32% O and 12% Nb) and 12.2 from that at 281 cm⁻¹ (45% O, 42% Nb and 12% Al). The polar vibrations' mean frequency, weighted by what each adds and taken over inverse squares, is 163 cm⁻¹.", "Optical vibrations at Γ, without the longitudinal shift, in cm⁻¹: 9 (×3), 125 (×3), 128* (×3), 266 (×3), 281* (×3), 402* (×3), 437 (×3), 497 (×2), 588* (×3), 793. Those marked * are infrared-active. The lowest one's kinetic energy is 100% O, and the highest one's 100% O. With the field that a long polar wave brings, the polar vibrations reach 727 cm⁻¹ at most, so the highest frequency is still the 793 of one that isn't polar.", "The lowest frequency is too near zero to tell whether the crystal would distort, since for such a vibration a real one under 20 cm⁻¹ can't be told from an imaginary one."], "on_the_method": {"caveats": ["The lowest frequency is too near zero to tell whether the crystal would distort, since for such a vibration a real one under 20 cm⁻¹ can't be told from an imaginary one."]}}, "run_times": {"this_calculation": ["Our DFT code, revPBE DFPT Γ-point phonons, permittivity and Born charges with their ground state (10 atoms, 4×4×4 k-mesh, further k-points of its own for the field's response): 13 s on 4 vCPUs (AMD EPYC)."]}}